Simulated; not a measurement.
{"property": "capture of carriers at a defect's level", "host": "α-Al₂O₃", "formula": "Al2O3", "space_group": "R-3c", "defect": "Y on a site of Al next to a vacancy of O", "symbol": "Y_Al–v_O", "level": "(+1/0)", "series": ["Capture at the levels of Y_Al–v_O in α-Al₂O₃", "Capture at the (+1/0) level of Y_Al in α-Al₂O₃, alone and with a neighbouring defect", "Capture at the (+1/0) level of v_O in α-Al₂O₃, alone and with a neighbouring defect"], "method": "Every value is calculated by DFT, and not measured, in our plane-wave PAW DFT code. Each is under its method's name: the screened hybrid HSE06; DD-r²SCAN, which is r²SCAN with a share of 1/ε∞ = 0.322 of unscreened exact exchange; the middle-range hybrid HISS; or plain r²SCAN, whose gap is too narrow. The cell has 190 sites, on r²SCAN's lattice, with one mean-value k-point and smooth cutoffs centred on 510 eV (HSE06 and HISS) and 540 eV (DD-r²SCAN and r²SCAN). Each charge's start came from a search of many sites, shapes and spins in r²SCAN and HSE06, on an earlier build. HSE06 relaxed those starts. To find two states that a downhill path joins, one charge's structure is then given the other charge and relaxed. Each method relaxed both states at those spins, and followed each along the line through the minima, with closed shells kept unpolarised. Lower electronic states were searched for at both minima's structures, and not at the other points. The points take a looser SCF tolerance than the default, which moved a test's energy by under 0.2 meV. Where the carrier leaves its orbital on the defect, the difference of the two curves is extended as a straight line. Levels have Kumagai and Oba's correction (Phys. Rev. B 89, 195205), and count from that method's own band edges. The ions beyond the cell are added, as a second vibration that a point charge displaces, to the relaxation energies, Huang–Rhys factors, light, barriers and cross-sections. Cross-sections follow Alkauskas, Yan and Van de Walle (Phys. Rev. B 90, 075202), on each method's anharmonic curves. All take HSE06's electron–phonon coupling with the bands within 26 meV of the edge, uncorrected for the cell's charge, and a point charge's Sommerfeld factor at HSE06's harmonic mean mass. That analysis is by our own code. There is no spin–orbit coupling, dispersion term, vibrational entropy or narrowing of the gap by vibrations.", "lab_check": {"result": "This kind missed most of the marks that were set before it was compared with measurements. Only its levels passed. The figures are HSE06's, mostly for Si, Ge and GaN, and no gate oxide or silicon nitride was checked.", "levels": "Passed in HSE06 and DD-r²SCAN, and missed in the other two. 55 of 57 were found, and missed by 0.13 eV on average (10% of the gap), and by up to 0.67. DD-r²SCAN's missed by 0.13, HISS's by 0.18 and r²SCAN's by 0.28. Differences within a host missed by 0.14 eV, which is 90% of their mean size, though those over 0.2 eV had the right sign in 93% of pairs. The only three in oxides (Ga₂O₃ and ZnO) were all about 0.4 eV too shallow (34 to 71% of their depth). HSE06's gaps of GaN and AlN are 8% too narrow, and the other hybrids' 5 to 16% too wide. Oxides' gaps may be further off.", "relaxation_energies": "Missed. 20 were too large by 0.17 eV on average (53% of the measured mean), as an offset and not a factor, and the other hybrids' were larger still. In GaN about 0.07 eV of that comes from how the measured ones are defined. Changes within a host were good to 28%, and those over 0.1 eV had the right sign in 96% of pairs. Ten phonon energies were 37% too low, largely as they leave out the ions beyond the cell.", "light": "Missed. All 16 energies were too low, by 0.45 eV on average (17%; DD-r²SCAN's missed by 12% and HISS's by 11%) and by up to 1.3 in ZnO, though changes over 0.2 eV within a host all had the right sign. Ten widths in GaN were within 11% on average, but their order was unreliable.", "cross_sections": "Missed badly. 30 of 44 got a value. The 16 that release under three times their relaxation energy were off by a median factor of 10, and by up to 10⁵. The other 14 were off by a median factor of about 6,000, and by up to 10¹⁰ or more, nearly all too low, as were all 7 at attractive centres.", "barriers": "Missed. The cross-sections' own had a value for only 11, which missed by 0.02 eV on average, or as much as their size. Of the 16 classical barriers on the curves, 8 were under 0.1 eV, and the rest were 0.12 to 2.3 eV. So a high barrier or a small cross-section here doesn't show that the real capture is slow."}, "known_error": "A random sample, of 69 levels of 25 defects, was repeated in HSE06 in a cell about twice as large, at one k-point. In gaps over 2 eV the levels moved by 0.3% of the gap on average, the relaxation energies by 1.5% of their mean and the barriers by 5% of theirs. In narrower gaps those were 1.3%, 7% and 27%, the last mostly in a few cases. Cross-sections typically moved under twofold, but at worst by over 10⁵ (in Ge). By the later, fuller set of those repeats, about one in nine distances between the minima, and one in seven Huang–Rhys factors, moved by 10% or more. Searching 26 crossings in all coordinates changed their barriers by about 20% of their mean, and lowered 5 by over 0.1 eV. In a small cell, VASP's HSE06 repeated 172 sums of the two relaxation energies to 0.3% of their mean in the wider gaps, and to 0.5% in the narrower. In one more it ended in another electronic state, and was 55% higher. A barrier that rests on an extended curve is rough. Searching 61 defects again, with three times the random moves, found a lower state at 7 of their 183 stable charges (4%).", "definitions": "Q is the mass-weighted distance along the straight line from the higher charge's minimum (x = 0) to the lower's (x = 1). A charge's relaxation energy is its energy at the other's structure above its own minimum. Its phonon energy is from the cell's curvature along Q about that minimum, and its Huang–Rhys factor counts the phonons in its relaxation. A barrier on the curves is the least classical energy at which the two states meet, with the carrier at its band's edge. Tunnelling or a crossing off the line can make a real activation energy far lower, and a repulsive centre's field adds to it. Marcus's is (released − λ)²/4λ, for the mean relaxation energy λ, where the two are within twofold. A capture is inverted if it releases more than the final charge's relaxation energy. Light's energies are vertical ones, between the level and that band's edge. They're given where they lie in the gap and both charges keep the carrier on the defect, and don't show that it glows. A width is at half height, for a Gaussian. It takes one vibration along the line for all those in the cell, and so is narrower than they would give wherever soft and stiff ones both take part. A cross-section is for direct capture by many phonons alone, into one final structure, and is the coefficient over √(3kT/m), with the density-of-states mass. It leaves out capture through excited or hydrogen-like states, other vibrations, Auger capture and light, so a real one can be far larger. The carrier is taken to be in its band, though many oxides trap holes by themselves. A host's atom between the sites, with an empty site beside it, has sometimes just swung aside by about 1 Å, with its bonds whole. A small v is a vacancy.", "band_gap_eV": {"HSE06": 8.11, "DD-r²SCAN": 10.15, "HISS": 9.45, "r²SCAN": 7.15}, "level_above_valence_band_eV": {"HSE06": 4.3, "DD-r²SCAN": 5.51, "HISS": 5.04, "r²SCAN": 3.6}, "distance_between_the_minima_u½Å": {"HSE06": 1.61, "DD-r²SCAN": 1.6, "HISS": 1.62, "r²SCAN": 1.6}, "longest_move_of_an_atom_Å": {"HSE06": 0.18, "DD-r²SCAN": 0.18, "HISS": 0.18, "r²SCAN": 0.17}, "part_of_each_relaxation_energy_from_ions_beyond_the_cell_eV": 0.39, "states": [{"charge": 1, "net_spin_μB": 1, "structure_in_HSE06": "One Y lies 0.44 Å from a 6-fold site of Al, with 9 O at 2.07 to 3.04 Å. A 4-fold site of O is empty, 1.52 Å from the Y.", "relaxation_energy_eV": {"HSE06": 1.46, "DD-r²SCAN": 1.51, "HISS": 1.54, "r²SCAN": 1.42}, "phonon_energy_meV": {"HSE06": 58, "DD-r²SCAN": 60, "HISS": 60, "r²SCAN": 57}, "Huang_Rhys_factor": {"HSE06": 22.0, "DD-r²SCAN": 22.0, "HISS": 23.0, "r²SCAN": 21.0}}, {"charge": 0, "net_spin_μB": 0, "structure_in_HSE06": "One Y lies 0.44 Å from a 6-fold site of Al, with 8 O at 2.08 to 3.01 Å. A 4-fold site of O is empty, 1.55 Å from the Y.", "relaxation_energy_eV": {"HSE06": 1.42, "DD-r²SCAN": 1.47, "HISS": 1.5, "r²SCAN": 1.39}, "phonon_energy_meV": {"HSE06": 59, "DD-r²SCAN": 61, "HISS": 61, "r²SCAN": 58}, "Huang_Rhys_factor": {"HSE06": 21.0, "DD-r²SCAN": 21.0, "HISS": 22.0, "r²SCAN": 21.0}}], "electron_capture": {"reaction": "Y_Al–v_O(+1) + e⁻ → Y_Al–v_O(0)", "centre": "attractive", "energy_released_eV": {"HSE06": 3.81, "DD-r²SCAN": 4.64, "HISS": 4.41, "r²SCAN": 3.55}, "Marcus's_barrier_eV": {"HSE06": 0.98, "DD-r²SCAN": 1.66, "HISS": 1.37, "r²SCAN": 0.82}, "emitted_light_eV": {"HSE06": 2.39, "DD-r²SCAN": 3.16, "HISS": 2.91, "r²SCAN": 2.16}, "its_width_at_0_K_eV": {"HSE06": 0.74, "DD-r²SCAN": 0.76, "HISS": 0.76, "r²SCAN": 0.73}, "absorbed_light_that_frees_the_carrier_eV": {"HSE06": 5.27, "DD-r²SCAN": 6.15, "HISS": 5.94, "r²SCAN": 4.97}, "doubts_on_the_cross_section": "An attractive centre often captures much faster through its hydrogen-like states.", "direct_multiphonon_cross_section_at_300_K_cm²": {"HSE06": 1.3e-20, "DD-r²SCAN": "under 1e-24", "HISS": 2.7e-23, "r²SCAN": 1.6e-19}, "in_HSE06": {"coupling_eV_per_u½Å": 0.14, "coupling_taken_at": "Y_Al–v_O(0)", "Sommerfeld_factor_at_300_K": 10.0, "coefficient_at_300_K_cm³_per_s": 2.4e-13, "cross_section_cm²": {"150 K": 8.1e-21, "450 K": 4.9e-20}, "its_activation_energy_near_300_K_eV": 0.06}}, "hole_capture": {"reaction": "Y_Al–v_O(0) + h⁺ → Y_Al–v_O(+1)", "centre": "neutral", "energy_released_eV": {"HSE06": 4.3, "DD-r²SCAN": 5.51, "HISS": 5.04, "r²SCAN": 3.6}, "barrier_on_the_curves_eV": {"DD-r²SCAN": "over 2.5"}, "Marcus's_barrier_eV": {"HSE06": 1.42, "DD-r²SCAN": "over 2.5", "HISS": 2.04, "r²SCAN": 0.86}, "emitted_light_eV": {"HSE06": 2.84, "DD-r²SCAN": 4.0, "HISS": 3.5, "r²SCAN": 2.18}, "its_width_at_0_K_eV": {"HSE06": 0.76, "DD-r²SCAN": 0.78, "HISS": 0.79, "r²SCAN": 0.75}, "absorbed_light_that_frees_the_carrier_eV": {"HSE06": 5.73, "DD-r²SCAN": 6.98, "HISS": 6.54, "r²SCAN": 4.99}, "direct_multiphonon_cross_section_at_300_K_cm²": {"HSE06": "under 1e-24", "DD-r²SCAN": "under 1e-24", "HISS": "under 1e-24", "r²SCAN": 1.4e-22}, "in_HSE06": {"coupling_eV_per_u½Å": 0.0063, "coupling_taken_at": "Y_Al–v_O(+1)", "Sommerfeld_factor_at_300_K": 1.0}}, "agreement_between_methods": {"the_level_lies": {"in the gap's upper half": "HSE06, DD-r²SCAN, HISS and r²SCAN"}, "the_lower_barrier_on_the_curves_is": {"the electron's": "HSE06, DD-r²SCAN and HISS", "the hole's": "r²SCAN"}, "the_electron's_capture_is": {"inverted": "HSE06, DD-r²SCAN, HISS and r²SCAN"}, "the_hole's_capture_is": {"inverted": "HSE06, DD-r²SCAN, HISS and r²SCAN"}, "range_of_λ_among_the_hybrids_as_percent_of_its_mean": 5}, "atoms_in_HSE06": {"orbital_that_takes_the_carrier": "By Löwdin's projections at x = 0.5 and one k-point, which can make like atoms differ, it has 24% on Y1 (mostly d), 21% on Al1 (mostly p), 13% on Al2 (mostly p) and 9% on Al3 (mostly p), and 1% on the half of the atoms that is furthest from the defect.", "bonds_and_near_distances_that_change_most_Å_from_+1_to_0": ["Al3–Al1 3.826 → 3.545", "Al2–Al1 2.940 → 2.709", "Al2–Al3 2.829 → 2.669", "O10–Al1 1.834 → 1.953", "Y1–Al1 3.06 → 2.94", "O7–Al5 2.186 → 2.090", "Al2–O9 1.788 → 1.860", "O6–Y1 2.946 → 3.014", "Al4–O6 1.955 → 1.888", "O8–Al1 1.942 → 2.007"], "shortest_distances_between_a_vacancy's_neighbours_Å": ["Al–Al 2.83 → 2.67 (2.65 in the perfect crystal)", "Al–Al 2.94 → 2.71 (2.79 in the perfect crystal)", "Al–Y 2.92 → 2.86 (2.79 in the perfect crystal)", "Al–Y 3.06 → 2.94 (3.22 in the perfect crystal)", "Al–Y 3.22 → 3.14 (3.50 in the perfect crystal)", "Al–Al 3.83 → 3.55 (3.50 in the perfect crystal)"], "columns": "atom | place at x = 0, in Å from the defect's middle | move to x = 1, in Å | moments at x = 0 and 1, in μB | Bader charges likewise", "nearest_atoms": ["Y1 | -0.73 -0.05 0.22 | -0.02 0.00 -0.01 | 0.26 0.00 | 1.92 2.02", "Al1 | 1.55 -1.56 -1.15 | -0.02 0.15 0.09 | 0.20 0.00 | 2.25 1.44", "Al2 | 1.54 1.35 -1.59 | -0.03 -0.08 0.08 | 0.12 0.00 | 2.53 2.49", "O1 | -1.98 1.53 -0.25 | -0.01 0.02 0.00 | 0.00 0.00 | -1.64 -1.65", "O2 | -1.79 -1.77 -0.24 | -0.01 -0.02 -0.01 | 0.00 0.00 | -1.64 -1.65", "Al3 | 1.57 1.43 1.24 | -0.02 -0.07 -0.08 | 0.08 0.00 | 2.54 2.52", "O3 | -0.17 -1.39 1.97 | -0.01 0.00 0.01 | 0.00 0.00 | -1.67 -1.68", "O5 | -2.40 -0.04 1.96 | -0.02 0.00 0.01 | 0.01 0.00 | -1.68 -1.69", "O6 | 0.72 2.48 -0.19 | 0.00 0.07 -0.01 | 0.03 0.00 | -1.75 -1.75", "O7 | -0.19 1.33 -2.24 | -0.02 0.04 -0.05 | 0.02 0.00 | -1.72 -1.73", "O8 | -0.02 -1.41 -2.28 | -0.01 0.00 -0.04 | 0.03 0.00 | -1.73 -1.73", "O9 | 2.39 2.71 -2.39 | -0.01 -0.04 0.02 | 0.00 0.00 | -1.73 -1.72", "O10 | 2.21 -2.71 -2.42 | -0.03 0.03 0.03 | 0.00 0.00 | -1.73 -1.73", "Al4 | 1.46 4.09 0.63 | 0.00 -0.02 -0.01 | 0.00 0.00 | 2.59 2.59", "Al5 | -0.96 2.72 -3.74 | 0.01 -0.02 0.02 | 0.00 0.00 | 2.58 2.58"]}, "curves_in_HSE06": {"columns": "x | Q in u½Å | the cell's energy in eV above its own minimum, of Y_Al–v_O(+1) | of Y_Al–v_O(0). Brackets mark a point that the curve leaves out, as one charge's electrons are changing their state there or before it, and a dash one that wasn't obtained.", "points": ["-1.59 | -2.55 | 2.599 | (6.203)", "-0.76 | -1.22 | 0.598 | 3.058", "-0.36 | -0.59 | 0.139 | 1.882", "0.00 | 0.00 | 0.000 | 1.030", "0.25 | 0.40 | 0.066 | 0.586", "0.50 | 0.80 | 0.264 | 0.263", "0.75 | 1.21 | 0.596 | 0.067", "1.00 | 1.61 | 1.062 | 0.000", "1.36 | 2.19 | 1.983 | 0.145", "1.74 | 2.80 | 3.229 | 0.607", "2.11 | 3.40 | 4.777 | 1.408", "2.50 | 4.03 | 6.646 | 2.609"]}, "host_crystal": {"primitive_cell_Å": ["-4.7596 0.0000 0.0000", "2.3798 -4.1219 0.0000", "-2.3798 1.3740 4.3321"], "supercell_matrix": [[-2, -3, -1], [0, 2, -1], [3, 0, -1]], "nearest_image_Å": 12.7, "means_over_directions_in_r²SCAN": {"optical_permittivity": 3.1, "static_permittivity": 10.1, "mean_longitudinal_optical_phonon_meV": 108}, "masses_of_one_band_and_valley_in_HSE06": {"electron": {"density_of_states": 0.38, "harmonic_mean": 0.38}, "hole": {"density_of_states": 2.1, "harmonic_mean": 0.9}}}, "run_times": ["HSE06 relaxation and search for lower electronic states in our DFT code, 3 runs (189 atoms): 17 to 27 s each on one H100.", "HSE06 in our DFT code: both charges' relaxations, the points of both curves, and the searches for lower electronic states (189 atoms): 156 s on one H100.", "HSE06 relaxation of the perfect supercell, and band edges in the primitive cell, in our DFT code (190 atoms): 22 s on one H200.", "HSE06 electron–phonon couplings with the band edges in our DFT code (189 atoms): 108 s on one H100.", "DD-r²SCAN in our DFT code: both charges' relaxations, the points of both curves, and the searches for lower electronic states (189 atoms): 187 s on one H100.", "DD-r²SCAN relaxation of the perfect supercell, and band edges in the primitive cell, in our DFT code (190 atoms): 14 s on one H200.", "HISS in our DFT code: both charges' relaxations, the points of both curves, and the searches for lower electronic states (189 atoms): 179 s on one H100.", "HISS relaxation of the perfect supercell, and band edges in the primitive cell, in our DFT code (190 atoms): 28 s on one H200.", "r²SCAN in our DFT code: both charges' relaxations, the points of both curves, and the searches for lower electronic states (189 atoms): 681 s on 32 vCPUs (AMD EPYC 9755).", "r²SCAN relaxation of the perfect supercell, and band edges in the primitive cell, in our DFT code (190 atoms): 12 s on 32 vCPUs (AMD EPYC)."]}